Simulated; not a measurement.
{"formula": "C8H18Cl4Si2", "space_group": "P-1", "property": "spin–orbit splittings at the band edges", "method": {"name": "r²SCAN with spin–orbit coupling", "program": "dft", "known_error": "In our tests on 11 semiconductors with no atom heavier than tellurium, r²SCAN's split-off energies were typically 5% under the measured ones (in Carrier and Wei, arXiv:cond-mat/0403409), while its gaps are usually too narrow, and its spin splittings have had only one test against measurement (Sakano et al., arXiv:1205.3005)."}, "notes": ["The bands, and so the gap, were made self-consistent with spin–orbit coupling, with no atom moved.", "The crystal has an inversion, which with time reversal keeps every level twofold, so no band's spins are split.", "Coordinates of k are in the reciprocal axes of the conventional cell.", "The remaining notes are on the crystal's structure and ground state.", "In a crystal of molecules, the gap in r²SCAN+rVV10 was typically 35 to 45% narrower than by G₀W₀ in our tests."], "values": {"r²SCAN_gap_without_the_coupling_eV": 4.77, "r²SCAN_gap_with_the_coupling_eV": 4.77, "valence_top_at": "zone-boundary point k = (0.5, −0.5, 0)", "conduction_bottom_at": "near k = (0.08, −0.12, 0.38)", "valence_spin_splitting_meV": 0, "valence_spin_splitting_coefficient_α_eV_Å": 0, "conduction_spin_splitting_meV": 0, "conduction_spin_splitting_coefficient_α_eV_Å": 0}, "structure": {"cell": {"a": 6.581, "b": 7.354, "c": 8.675, "alpha": 94.83, "beta": 108.12, "gamma": 112.17}, "sites": [["Si", "2i", 0.017, 0.0192, 0.1405], ["C", "2i", 0.0645, 0.27, 0.255], ["C", "2i", 0.0688, 0.2548, 0.431], ["C", "2i", 0.1366, 0.6755, 0.8376], ["C", "2i", 0.3014, 0.4318, 0.2652], ["H", "2i", 0.1007, 0.8526, 0.5704], ["H", "2i", 0.1071, 0.403, 0.5001], ["H", "2i", 0.1075, 0.5299, 0.7697], ["H", "2i", 0.1447, 0.6612, 0.9635], ["H", "2i", 0.2061, 0.2114, 0.5003], ["H", "2i", 0.3087, 0.7872, 0.847], ["H", "2i", 0.3023, 0.4513, 0.142], ["H", "2i", 0.3322, 0.5764, 0.336], ["H", "2i", 0.4496, 0.3972, 0.328], ["Cl", "2i", 0.2882, 0.2038, 0.857], ["Cl", "2i", 0.2965, 0.9561, 0.2693]], "relaxed_in": "r²SCAN+rVV10", "starting_structure": "a measured one from the Crystallography Open Database"}, "ground_state": {"method": "r²SCAN+rVV10", "program": "dft", "energy_above_hull_meV_per_atom": 49, "magnetic_order": "none"}, "notes_on_the_results": {"notes": ["Without the coupling, neither edge is a threefold level that lies clear of the other bands, so no split-off energy is given.", "The remaining notes are on the crystal's structure and ground state.", "Its volume ends 6% smaller than in the measured structure from which it began. The calculation leaves out thermal and zero-point expansion."]}, "run_times": {"this_property": ["r²SCAN single point, 2 runs (32 atoms): 7 s (36 k-points) and 13 s (120 k-points) on 16 vCPUs (AMD EPYC).", "r²SCAN single point with band energies, 2 runs (32 atoms, 36 k-points): 9 s (bands at 68 k-points) and 10 s (bands at 131 k-points) on 16 vCPUs (AMD EPYC).", "r²SCAN+SOC single point with band energies (32 atoms, 36 k-points, with a search for the band edges over many further k-points): 15 s on 16 vCPUs (AMD EPYC).", "Together these used 14 vCPU-minutes."]}}